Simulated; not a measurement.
{"formula": "NaCaTlSn", "space_group": "F-43m", "property": "spin–orbit splittings at the band edges", "method": {"name": "r²SCAN with spin–orbit coupling", "program": "dft", "known_error": "In our tests on 11 semiconductors with no atom heavier than tellurium, r²SCAN's split-off energies were typically 5% under the measured ones (in Carrier and Wei, arXiv:cond-mat/0403409), while its gaps are usually too narrow, and its spin splittings have had only one test against measurement (Sakano et al., arXiv:1205.3005)."}, "notes": ["The bands, and so the gap, were made self-consistent with spin–orbit coupling, with no atom moved.", "The remaining notes are on the crystal's structure and ground state.", "With spin–orbit coupling a gap in r²SCAN is usually too narrow, so it needn't be nearer the real one than the gap without."], "caution": "The crystal's structure or ground state is in some doubt; see the notes after the results.", "values": {"r²SCAN_gap_without_the_coupling_eV": 0.23, "r²SCAN_gap_with_the_coupling_eV": 0.0}, "structure": {"cell": {"a": 7.627}, "sites": [["Na", "4a", 0, 0, 0], ["Ca", "4b", 0.5, 0.5, 0.5], ["Tl", "4c", 0.25, 0.25, 0.25], ["Sn", "4d", 0.75, 0.75, 0.75]], "relaxed_in": "r²SCAN", "starting_structure": "a calculated one from the Alexandria database"}, "ground_state": {"method": "r²SCAN", "program": "dft", "energy_above_hull_meV_per_atom": 30, "magnetic_order": "none"}, "notes_on_the_results": {"notes": ["With the coupling any gap is under 0.05 eV in this functional, so there are no band edges to tell of.", "The remaining notes are on the crystal's structure and ground state.", "In r²SCAN, a gap as narrow as this crystal's is often half the real one, or less.", "Spin–orbit coupling takes the ground state's density of states at the Fermi level from 0.00 to 0.03 per eV per atom."]}, "run_times": {"this_property": ["r²SCAN+SOC single point with band energies (4 atoms, 5×5×5 k-mesh, with a search for the band edges over many further k-points): 13 s on 16 vCPUs (Intel Xeon)."]}}